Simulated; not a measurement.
{"formula": "C14H13Cl2NO2S", "space_group": "P-1", "property": "relaxed structure and formation energy", "method": {"name": "r²SCAN+rVV10", "program": "dft", "known_error": "On molecular and organic crystals with hydrogen in our tests, none with a Hubbard U, it put 14 formation energies 0.1 eV per atom below their measured enthalpies, and made volumes 5% too small, on average. Its competing phases and elements may have used any of our builds. Put on one zero, their energies agreed within 0.13 meV per atom in nine of ten, but about one magnetic run in fifty ended in another state."}, "notes": ["The hull is built from a list of measured and predicted phases of these elements, in the same method. Most of those were relaxed by a learned potential and then loosely by DFT, which in a few left the potential's cell as it was.", "The formation energy leaves out zero-point energy, which matters with so much hydrogen, and in our tests those of compounds rich in N–H bonds lay 0.06 to 0.19 eV per atom below their measured enthalpies.", "The cohesive energy is relative to free atoms, and not to free molecules.", "An organic compound can lie far above the hull and still keep, since its bonds change only over high barriers.", "The groups are judged by their atoms' distances, and leave out bonds to metals.", "A label such as C1 counts that element's sites, in the structure's order.", "The formation energy is relative to graphite, H₂ molecules, O₂ molecules, N₂ molecules, orthorhombic S₈ and Cl₂ molecules.", "Our list of phases has no other structure of this formula, so none was compared.", "In a crystal of molecules, the gap in r²SCAN+rVV10 was typically 35 to 45% narrower than by G₀W₀ in our tests."], "values": {"formation_energy_eV_per_atom": -0.164, "energy_above_hull_meV_per_atom": 249, "cohesive_energy_eV_per_atom": 4.85, "band_gap_eV": 3.71, "gap_is_direct": false, "least_direct_gap_eV": 3.73, "density_g_per_cm3": 1.6, "volume_Å3_per_atom": 10.41, "magnetic_order": "none", "covalent_groups_of_non_metals_per_formula_unit": {"C14H13Cl2NO2S": 1}, "dimensions_of_bonding": 0, "is_polar": false, "nearest_neighbours_Å": {"H–N": 1.02, "C–H": 1.08, "C–C": 1.38, "O–S": 1.44, "C–Cl": 1.73}, "neighbours": {"C1, C2, C4, C9, C12 and C14": "1 H at 1.08 to 1.09 Å and 2 C at 1.38 to 1.40 Å (C–C–C 118 to 123°)", "C3 and C7": "2 C at 1.39 to 1.40 Å (121 to 122° apart) and 1 Cl at 1.73 to 1.74 Å", "C5": "2 C at 1.39 and 1.40 Å and 1 N at 1.41 Å", "C6 and C8": "3 H at 1.09 to 1.10 Å and 1 C at 1.50 Å", "C10 and C11": "3 C at 1.39 to 1.50 Å", "C13": "2 C at 1.40 and 1.41 Å (121° apart) and 1 S at 1.77 Å", "H1, H2, H3, H4, H5, H6, H7, H8, H9, H10, H12 and H13": "1 C at 1.08 to 1.10 Å", "H11": "1 N at 1.02 Å, facing 1 O at 2.05 Å (N–H···O 157°)", "O1 and O2": "1 S at 1.44 Å", "N": "1 H at 1.02 Å, 1 C at 1.41 Å and 1 S at 1.67 Å (C–N–S 120°)", "S": "2 O at 1.44 Å (120° apart), 1 N at 1.67 Å and 1 C at 1.77 Å", "Cl1 and Cl2": "1 C at 1.73 to 1.74 Å"}, "lowest_mixture_of_other_formulas": [{"formula": "C", "share_of_atoms": 0.394}, {"formula": "NH4Cl", "space_group": "P-43m", "share_of_atoms": 0.182, "formation_energy_eV_per_atom": -0.706, "structure_is_from": "the Materials Project"}, {"formula": "(H3O)Cl·2H2O", "space_group": "Cc", "share_of_atoms": 0.167, "formation_energy_eV_per_atom": -1.036, "structure_is_from": "the Materials Project"}, {"formula": "CH4", "space_group": "I-43m", "share_of_atoms": 0.151, "formation_energy_eV_per_atom": -0.258, "structure_is_from": "the Materials Project"}, {"formula": "(H3O)Cl", "space_group": "R3m", "share_of_atoms": 0.076, "formation_energy_eV_per_atom": -0.969, "structure_is_from": "the Materials Project"}, {"formula": "S", "share_of_atoms": 0.03}], "energy_above_that_mixture_meV_per_atom": 249}, "structure": {"cell": {"a": 8.069, "b": 8.228, "c": 10.402, "alpha": 86.15, "beta": 88.26, "gamma": 85.66}, "sites": [["C", "2i", 0.0281, 0.2822, 0.0947], ["C", "2i", 0.0639, 0.0316, 0.8339], ["C", "2i", 0.1008, 0.0055, 0.1669], ["C", "2i", 0.1491, 0.1606, 0.1305], ["C", "2i", 0.1393, 0.7488, 0.9046], ["C", "2i", 0.1846, 0.6778, 0.5786], ["C", "2i", 0.183, 0.9073, 0.8688], ["C", "2i", 0.2392, 0.173, 0.5434], ["C", "2i", 0.2879, 0.369, 0.3529], ["C", "2i", 0.3659, 0.6608, 0.6096], ["C", "2i", 0.3521, 0.2681, 0.4554], ["C", "2i", 0.3935, 0.4478, 0.2668], ["C", "2i", 0.4351, 0.5676, 0.7159], ["C", "2i", 0.4767, 0.7424, 0.5273], ["H", "2i", 0.0634, 0.4039, 0.0659], ["H", "2i", 0.0991, 0.1544, 0.8098], ["H", "2i", 0.1091, 0.7386, 0.6527], ["H", "2i", 0.1363, 0.5586, 0.5708], ["H", "2i", 0.1675, 0.7489, 0.4872], ["H", "2i", 0.1462, 0.2545, 0.5902], ["H", "2i", 0.155, 0.3832, 0.3383], ["H", "2i", 0.2787, 0.1857, 0.1277], ["H", "2i", 0.1718, 0.0909, 0.4889], ["H", "2i", 0.3081, 0.1001, 0.6182], ["H", "2i", 0.3637, 0.6592, 0.9817], ["H", "2i", 0.3433, 0.5202, 0.1844], ["H", "2i", 0.4263, 0.8174, 0.4457], ["O", "2i", 0.1633, 0.4262, 0.7923], ["O", "2i", 0.4215, 0.361, 0.9166], ["N", "2i", 0.2596, 0.6217, 0.9421], ["S", "2i", 0.3145, 0.4765, 0.8416], ["Cl", "2i", 0.2507, 0.8511, 0.2112], ["Cl", "2i", 0.3882, 0.9532, 0.8694]], "relaxed_in": "r²SCAN+rVV10", "before_relaxation": {"source": "a measured one from the Crystallography Open Database", "space_group": "P-1", "cell": {"a": 8.241, "b": 8.342, "c": 10.849, "alpha": 84.59, "beta": 89.06, "gamma": 85.07}, "sites": [["C", "2i", 0.0214, 0.2753, 0.098], ["C", "2i", 0.0671, 0.0337, 0.8343], ["C", "2i", 0.0934, 0.0004, 0.1671], ["C", "2i", 0.1398, 0.1535, 0.1328], ["C", "2i", 0.1424, 0.7528, 0.9018], ["C", "2i", 0.1704, 0.6749, 0.5888], ["C", "2i", 0.1845, 0.9093, 0.8685], ["C", "2i", 0.2732, 0.1923, 0.5518], ["C", "2i", 0.3117, 0.3659, 0.3526], ["C", "2i", 0.3496, 0.6567, 0.6161], ["C", "2i", 0.3789, 0.2779, 0.4556], ["C", "2i", 0.4095, 0.4382, 0.2642], ["C", "2i", 0.4229, 0.5725, 0.7215], ["C", "2i", 0.4546, 0.7296, 0.5304], ["H", "2i", 0.0516, 0.3785, 0.0739], ["H", "2i", 0.0961, 0.1381, 0.8128], ["H", "2i", 0.1131, 0.7302, 0.6523], ["H", "2i", 0.1315, 0.57, 0.5866], ["H", "2i", 0.1522, 0.7361, 0.5101], ["H", "2i", 0.1732, 0.2579, 0.5621], ["H", "2i", 0.1993, 0.3764, 0.3428], ["H", "2i", 0.249, 0.1741, 0.1331], ["H", "2i", 0.2497, 0.0904, 0.525], ["H", "2i", 0.3297, 0.1745, 0.6292], ["H", "2i", 0.344, 0.653, 0.974], ["H", "2i", 0.3628, 0.4952, 0.1939], ["H", "2i", 0.4097, 0.7867, 0.4595], ["O", "2i", 0.1652, 0.4303, 0.8047], ["O", "2i", 0.4224, 0.3701, 0.9192], ["N", "2i", 0.2606, 0.625, 0.9395], ["S", "2i", 0.3124, 0.4828, 0.8476], ["Cl", "2i", 0.242, 0.8454, 0.2096], ["Cl", "2i", 0.3851, 0.9521, 0.8712]]}}, "measured": ["Measured at an unlisted temperature: a = 8.241 Å, b = 8.342 Å, c = 10.849 Å, α = 84.59°, β = 89.06° and γ = 85.07° (Nirmala et al., Acta Crystallographica E, 2010; COD 2228221). The relaxed volume is 7.2% smaller. In the measured cell, the relaxed fractional coordinates put the farthest atom 0.76 Å from its measured place."], "notes_on_the_results": {"notes": ["DFT reaches this structure both by itself and after a learned potential has taken the relaxation's first steps. No distortion of lower symmetry was looked for, except any that an order of spins or orbitals brings, so the crystal may be unstable against one.", "Its volume ends 7% smaller than in the measured structure from which it began. The calculation leaves out thermal and zero-point expansion.", "The strongest bonds, judged by their lengths, form separate C₁₄H₁₃O₂NSCl₂ groups, and the shortest contact between those is H–O at 2.05 Å. Between atoms other than H it is O–N at 3.02 Å.", "No moments survive from a start with parallel spins.", "The band gap is indirect, from the zone-boundary point k = (0.5, 0, 0.5) to the zone-boundary point k = (0.5, 0, 0). The least direct gap lies at the zone-boundary point k = (0.5, 0, 0.5). Here k is in the reciprocal axes of the conventional cell."]}, "run_times": {"relaxation_and_ground_state": ["The learned potential PET-MAD, first guess at the structure, which DFT may not use (66 atoms): 42 s on 4 vCPUs (Intel Xeon).", "r²SCAN+rVV10 single point, 2 runs (66 atoms, 18 k-points, spin-polarised): 14 to 32 s each on 16 vCPUs.", "r²SCAN+rVV10 relaxation, 4 runs (66 atoms): from 12 s (18 k-points, 2 steps) to 51 s (18 k-points, 15 steps) on 16 vCPUs, summing to 1.9 min.", "r²SCAN+rVV10 single point with band energies, 2 runs (66 atoms, 18 k-points): 10 s (bands at 15 k-points) and 27 s (bands at 64 k-points) on 16 vCPUs (AMD EPYC).", "Together these used 56 vCPU-minutes."]}}